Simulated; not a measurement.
{"formula": "Ba2PtGe3", "space_group": "Fmmm", "property": "Bader charges", "method": {"name": "r²SCAN, with Bader's analysis of the density", "program": "our DFT code", "known_error": "In our tests on over 100 crystals, our DFT code's and VASP's mean charges of an element differed by 0.01 e in the median, and by about 0.3 e at most, in perchlorates, where our DFT code's match a calculation with all the electrons."}, "notes": ["A Bader charge is not an oxidation state: in a salt it's usually smaller, and in an alloy it also counts how the atoms share the space.", "Our own script averages the atoms' charges, and gives any maximum of the density on a bond between two like atoms of a non-metal or metalloid to those atoms.", "Electrons between the atoms, as in an electride, count as an atom's unless the density has a maximum there.", "The values leave out spin–orbit coupling."], "values": {"mean_charges_e": {"Ba": 1.29, "Pt": -1.16, "Ge": -0.47}, "mean_basin_volumes_Å3": {"Ba": 27.7, "Pt": 30.0, "Ge": 25.9}}, "structure": {"cell": {"a": 8.689, "b": 9.975, "c": 15.049}, "sites": [["Ba", "8f", 0.25, 0.25, 0.25], ["Ba", "8h", 0, 0.2473, 0], ["Pt", "8i", 0, 0, 0.1672], ["Ge", "8i", 0, 0, 0.3313], ["Ge", "16n", 0.2466, 0, 0.0846]], "relaxed_in": "r²SCAN", "starting_structure": "a calculated one from the Alexandria database"}, "ground_state": {"method": "r²SCAN", "program": "our DFT code", "energy_above_hull_meV_per_atom": 21, "magnetic_order": "none"}, "run_times": {"this_property": ["Our DFT code, r²SCAN single point with Bader charges (12 atoms, 288 k-points): 14 s on 16 vCPUs (AMD EPYC)."]}}